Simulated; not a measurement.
{"formula": "MgTa5Ir6", "space_group": "Immm", "property": "orbital make-up of the electronic states", "method": {"name": "r²SCAN, with Löwdin's projections of the states", "program": "our DFT code", "known_error": "In our tests on 61 crystals, our DFT code and VASP agreed within 0.05 eV on a centre and 1 point on a share nine times in ten, but another choice of orbitals often changes a share by 10 to 60% of itself, and typically moves a centre by 0.1 eV, or by 0.3 for an early metal's d and 0.7 for a metal's p."}, "notes": ["Our DFT code projects the states on free atoms' orbitals, made orthogonal by Löwdin's method, and our own script averages over energy, so counts and shares are approximate.", "A shell's centre is the mean energy of the middle 80% of its filled states, over all its element's atoms, and its marks are the means around their 10% and 90% points. Its count includes its share of the bonds, so a formally empty shell has one too.", "Energies are from the Fermi level, and states are counted down to −12 eV, or −17 for Ta 5d. A shell may have gaps between its marks, so its centre is a mean and needn't be a level. Weight in a distant band can pull a mark far out, and the centre too.", "Densities of states are of both spins, and are converged to about 5%, except beside narrow peaks and in dips. Those at the Fermi level are averaged over about 0.1 eV, so beside a steep edge they take in its tail.", "The rest of the states lies in shells that aren't named, such as most elements' outer s, or in no orbital, as between the atoms. Most metals' empty p shells aren't projected on, so their neighbours' counts and shares take in part of that weight.", "These states are calculated without spin–orbit coupling, which would split Ir 5d and Ta 5d."], "structure": {"cell": {"a": 4.204, "b": 7.255, "c": 12.335}, "sites": [["Mg", "2a", 0, 0, 0], ["Ta", "2d", 0.5, 0, 0.5], ["Ta", "4i", 0, 0, 0.3559], ["Ta", "4j", 0.5, 0, 0.1809], ["Ir", "4h", 0, 0.2793, 0.5], ["Ir", "8l", 0, 0.2334, 0.1687]], "relaxed_in": "r²SCAN", "starting_structure": "a calculated one from the Alexandria database"}, "values": {"filled_shells": {"Ta 5d": {"electrons_per_atom": 3.9, "centre_eV": -3.34, "lower_mark_eV": -6.0, "upper_mark_eV": -0.7}, "Ir 5d": {"electrons_per_atom": 8.0, "centre_eV": -3.67, "lower_mark_eV": -5.7, "upper_mark_eV": -1.6}}, "states_at_the_fermi_level_per_eV_per_atom": 0.3, "mean_states_per_eV_per_atom_in_ranges_from_the_fermi_level": {"−1.5 to 0 eV": 0.6, "−0.3 to 0 eV": 0.33, "0 to 0.3 eV": 0.32, "0 to 1.5 eV": 0.7}, "shares_at_the_fermi_level_percent": {"Ta 5d": 55, "Ir 5d": 33, "the rest": 12}, "states_at_the_fermi_level_per_eV_per_atom_of_its_element": {"Ta 5d": 0.39, "Ir 5d": 0.2}}, "ground_state": {"method": "r²SCAN", "program": "our DFT code", "energy_above_hull_meV_per_atom": 5, "magnetic_order": "none"}, "notes_on_the_results": {"notes": ["Within 1.5 eV of the Fermi level the density of states, per eV and atom and averaged over about 0.1 eV, is highest (1.14) at +1.35 eV. Within 1.5 eV of the Fermi level it is lowest (0.29) at −0.05 eV."]}, "run_times": {"this_property": ["Our DFT code, r²SCAN single point with density of states (12 atoms, 9×9×9 k-mesh, 17×17×17 k-mesh for the density of states): 66 s on 16 vCPUs (AMD EPYC)."]}}